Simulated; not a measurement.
{"conductor": "MoSi2 (C11b)", "space_group": "I4/mmm (139)", "shape": "a free-standing wire along [110]", "atoms_in_the_bare_cut's_repeat": "Mo14Si28", "nominal_diameter_nm_at_r²SCAN's_lattice": 1.26, "series": ["The wires of MoSi2 (C11b) along [110]", "Conductors' bare wires of about 1.25 nm in diameter"], "about": "The ballistic conductance counts the channels that are open along the current, with the atoms at rest. It's the most that this perfect periodic structure could pass, with ideal contacts, and isn't a resistivity: a real line conducts far less once it's longer than a mean free path, and roughness can scatter its surface's states most.", "method": "Plane-wave PAW DFT in VASP, in r²SCAN, PBEsol and RPBE, at 450 eV, with the datasets Si and Mo_pv, about 11 Å of vacuum and no dipole correction. The structure is r²SCAN's, and in PBEsol and RPBE it's scaled evenly to that method's own bulk volume, without being relaxed again. The self-consistent run, which gives the work function, has a Gaussian smearing of 0.06 eV, and k-points that span 60 Å or more. In its fixed potential we took the bands and their slopes at 54 k-points in r²SCAN, on a mesh that is 3 times as fine near the Fermi level. Our own script then continued each level linearly across its cell of that mesh, found the chemical potential at 300 K, and averaged the number of open channels over the electrons' energies. The bulk's values are calculated likewise, along the same direction. The nominal diameter and cross-section are those of a cylinder that holds the conductor's atoms at the bulk's mean volume for an atom. The excess energy is at 0 K, over as much of the bulk crystal as its atoms make. 1 fΩ m² is 10⁻¹⁵ Ω m², and one quantum is 77.5 µS.", "structure_found_by": "Of the round cuts of about this diameter through the crystal, we took the one that breaks the fewest bonds for its girth and keeps near the formula, by a count of bonds and not by DFT. It keeps r²SCAN's bulk lattice along its axis, in the shortest repeat. PBEsol relaxed all its atoms, both as cut and from a shaken start with no symmetry. The shaken one ended 0.049 eV lower, and r²SCAN then relaxed that. Longer repeats and other packings weren't searched, so it needn't be the lowest form, and a real wire might reconstruct or break up. r²SCAN's relaxation has 0.1 eV of smearing, and k-points that span 40 Å or more. With those it also tried a start with parallel moments and one with mixed signs. The cell is 0.022 eV lower with moments, so it was relaxed again with them, and the other methods start from those. Each method's final run also started from larger moments, whose state is taken, with no further relaxation, if it's over 3 meV lower. Another magnetic order may be lower still.", "tests": "Our sums gave free electrons' exact conductance within 1% in one, two and three dimensions, but they can miscount at a node or a small gap, usually upwards, unless the mesh there is very fine. Several metals' bulk conductances are within about 1% of those that a second code, our DFT code, gave by another method, and CoSi's and CuAl2's within 3%. A finer mesh moved most tested bulks' by at most about 1%. In six wires, of Cu, Ru, Mo, NiAl, CoSi and NbAs, a cutoff of 600 eV, 5 Å more vacuum or denser k-points in the self-consistent run moved r²SCAN's conductance by at most 1.3%, its excess energy by 0.2% and its work function by 0.09 eV (2%). Two other settings matter more. ", "lab_check": "The conductance hasn't been checked against measurements. The work functions missed our check, on 24 clean faces of ten elements, in films of 1.5 nm or more, against Derry, Kern and Worth's recommended values (as arXiv:1902.07811 quotes them). On average r²SCAN's were 0.28 eV (5.9%) off, PBEsol's 0.20 eV (4.2%) and RPBE's 0.41 eV (8.7%), mostly too low, where our mark was 5%. Their changes between faces were 38 to 43% off, against a mark of 35%, though about 89% had the right sign.", "doubts": ["Some of these results are doubtful; see the notes after them."], "results": {"r²SCAN": {"ballistic_conductance_along": {"[110]": {"in_quanta_of_2e2_over_h": 2.94, "per_area_of_the_cross_section_per_fOhm_m2": 0.184, "the_bulk's_per_fOhm_m2": 0.113, "over_the_bulk's": 1.63, "quanta_with_the_chemical_potential_shifted_by_eV": {"-0.2": 2.63, "-0.1": 3.15, "+0.1": 2.78, "+0.2": 3.35}, "percent_in_the_up_spin": 45, "conductivity_over_the_bulk's_if_all_states_had_one_lifetime": 0.655}}, "density_of_states_at_the_chemical_potential_per_eV_and_atom_of_the_conductor": 0.286, "the_bulk's_density_of_states": 0.0679, "work_function_eV": 4.35, "excess_energy_eV_per_atom": 0.647, "excess_energy_per_nominal_surface_J_m2": 2.44, "moments_in_the_atoms'_spheres_muB": {"least": -0.21, "most": 1.13, "sum": 2.86}}, "PBEsol": {"lengths_scaled_by": 0.9975, "ballistic_conductance_along": {"[110]": {"in_quanta_of_2e2_over_h": 4.07, "per_area_of_the_cross_section_per_fOhm_m2": 0.255, "the_bulk's_per_fOhm_m2": 0.122, "over_the_bulk's": 2.1, "quanta_with_the_chemical_potential_shifted_by_eV": {"-0.2": 2.94, "-0.1": 2.95, "+0.1": 4.06, "+0.2": 3.77}, "percent_in_the_up_spin": 51, "conductivity_over_the_bulk's_if_all_states_had_one_lifetime": 0.518}}, "density_of_states_at_the_chemical_potential_per_eV_and_atom_of_the_conductor": 0.716, "the_bulk's_density_of_states": 0.0801, "work_function_eV": 4.36, "excess_energy_eV_per_atom": 0.7, "excess_energy_per_nominal_surface_J_m2": 2.65, "moments_in_the_atoms'_spheres_muB": {"least": -0.01, "most": 0.35, "sum": 0.82}}, "RPBE": {"lengths_scaled_by": 1.0085, "ballistic_conductance_along": {"[110]": {"in_quanta_of_2e2_over_h": 3.07, "per_area_of_the_cross_section_per_fOhm_m2": 0.189, "the_bulk's_per_fOhm_m2": 0.116, "over_the_bulk's": 1.63, "quanta_with_the_chemical_potential_shifted_by_eV": {"-0.2": 2.57, "-0.1": 2.65, "+0.1": 3.73, "+0.2": 3.9}, "percent_in_the_up_spin": 61, "conductivity_over_the_bulk's_if_all_states_had_one_lifetime": 0.417}}, "density_of_states_at_the_chemical_potential_per_eV_and_atom_of_the_conductor": 0.603, "the_bulk's_density_of_states": 0.0802, "work_function_eV": 4.22, "excess_energy_eV_per_atom": 0.576, "excess_energy_per_nominal_surface_J_m2": 2.13, "moments_in_the_atoms'_spheres_muB": {"least": -0.02, "most": 0.6, "sum": 1.52}}, "PBEsol+SOC": {"no_result": "It's magnetic in PBEsol, and we added spin–orbit coupling only where there are no moments."}}, "agreement_on_the_conductance_per_area": {"[110]": {"range_across_methods_as_percent_of_their_mean": 34, "it_is": "above the bulk's in every method"}}, "inside_the_wire": {"about": "In r²SCAN. The shares of the conductance along [110] weigh each state by its projections on the atoms' spheres, which favour d orbitals.", "a_bond_joins_atoms_of_the_ideal_cut_within_A": 3.13, "percent_of_the_bulk's_bonds_lost": 20, "mean_change_in_a_bond's_length_percent": -1.0, "widest_distance_across_between_nuclei_A": 12.2, "percent_of_atoms_that_lost_a_bond": 64, "percent_of_the_conductance_on_those": 84}, "structure_in_r²SCAN": {"repeat_A": [[4.5302, 0.0, 0.0]], "currents'_directions": {"[110]": [1.0, 0.0, 0.0]}, "atoms_A": [["Mo", -0.028, 5.765, 9.936], ["Si", 2.24, 5.766, 11.235], ["Si", 2.231, 5.772, 8.621], ["Mo", 2.235, 8.001, 9.975], ["Si", -0.03, 8.008, 11.273], ["Si", -0.026, 5.738, 12.542], ["Si", -0.032, 8.039, 8.673], ["Mo", 2.239, 3.534, 9.944], ["Si", -0.027, 3.5, 11.254], ["Si", -0.03, 5.781, 7.346], ["Si", 2.23, 7.984, 12.586], ["Si", -0.044, 3.532, 8.667], ["Si", 2.233, 8.039, 7.387], ["Si", 2.225, 3.528, 12.546], ["Mo", 2.238, 5.745, 13.775], ["Si", 2.255, 3.505, 7.39], ["Mo", -0.031, 7.987, 13.84], ["Mo", -0.029, 10.164, 10.0], ["Mo", 2.232, 5.796, 6.068], ["Si", 2.239, 10.253, 11.299], ["Mo", -0.037, 3.532, 13.806], ["Si", 2.237, 10.272, 8.732], ["Mo", -0.033, 8.015, 6.083], ["Si", -0.022, 10.276, 12.549], ["Si", 0.043, 5.764, 15.067], ["Mo", -0.02, 1.357, 9.976], ["Mo", -0.025, 3.544, 6.067], ["Si", 2.237, 1.298, 11.266], ["Si", -0.031, 10.232, 7.368], ["Si", 2.309, 1.194, 8.808], ["Si", 2.226, 7.802, 15.236], ["Si", 0.022, 1.298, 12.623], ["Mo", 2.25, 10.031, 14.001], ["Si", -0.035, 5.782, 4.883], ["Si", 2.216, 3.591, 15.177], ["Si", 0.391, 1.452, 7.39], ["Si", 2.23, 8.24, 4.928], ["Mo", 2.234, 10.262, 6.257], ["Mo", 2.292, 1.427, 13.796], ["Si", 2.254, 3.191, 5.068], ["Si", 2.721, 5.69, 16.49], ["Si", -0.016, 10.526, 14.84]], "their_moments_muB": [0.04, 0.0, 0.0, 0.02, 0.0, 0.0, 0.0, 0.02, 0.0, 0.0, 0.01, 0.0, -0.02, -0.02, 0.05, 0.0, -0.02, 0.08, 0.12, 0.01, 0.26, 0.0, 0.3, 0.01, 0.0, 0.04, 0.05, -0.01, -0.03, 0.01, 0.02, -0.03, -0.21, 0.01, -0.02, 0.01, 0.0, 0.85, 1.11, 0.01, 0.02, 0.01]}, "notes_on_the_results": {"doubts": ["It has moments in r²SCAN, unlike the bulk in these runs. r²SCAN tends to overestimate a metal's moments, so they may be too large or spurious.", "The methods differ by over half on the largest moment, which is part of their spread.", "Its moments gain only 22 meV, on few k-points, and weren't checked on denser ones, which removed some such gains in other wires."]}, "run_times": ["r²SCAN relaxation of a bulk crystal, in VASP, 2 runs (3 atoms): 66 to 120 s each on 16 vCPUs (AMD EPYC).", "r²SCAN bands of a bulk crystal, in VASP (3 atoms): 1,870 s on 32 vCPUs (AMD EPYC).", "PBEsol relaxation of a bulk crystal, in VASP, 2 runs (3 atoms): 22 to 82 s each on 16 vCPUs (AMD EPYC).", "PBEsol bands of a bulk crystal, in VASP (3 atoms): 636 s on 32 vCPUs (AMD EPYC).", "RPBE relaxation of a bulk crystal, in VASP, 2 runs (3 atoms): 21 to 88 s each on 16 vCPUs (AMD EPYC).", "RPBE bands of a bulk crystal, in VASP (3 atoms): 575 s on 32 vCPUs (AMD EPYC).", "PBEsol bands with spin–orbit coupling of a bulk crystal, in VASP (3 atoms): 6,465 s on 32 vCPUs (AMD EPYC).", "PBEsol relaxation of a wire, in VASP, 2 runs (42 atoms): 1,185 to 2,104 s each on 32 vCPUs (AMD EPYC).", "r²SCAN relaxation of a wire, in VASP, 2 runs (42 atoms): 1,384 to 2,431 s each on 32 vCPUs (AMD EPYC, Intel Xeon).", "r²SCAN single point of a wire, in VASP, 3 runs (42 atoms): 974 to 1,394 s each on 32 vCPUs (AMD EPYC, Intel Xeon).", "r²SCAN relaxation of a wire, in VASP, which ended unfinished (42 atoms): 3,648 s on 32 vCPUs (AMD EPYC).", "r²SCAN bands of a wire, in VASP (42 atoms): 8,545 s on 32 vCPUs (Intel Xeon).", "r²SCAN single point of a bulk crystal, in VASP (3 atoms): 196 s on 16 vCPUs (AMD EPYC).", "PBEsol bands of a wire, in VASP (42 atoms): 5,019 s on 32 vCPUs (Intel Xeon).", "PBEsol single point of a wire, in VASP (42 atoms): 1,414 s on 32 vCPUs (Intel Xeon).", "PBEsol single point of a bulk crystal, in VASP (3 atoms): 104 s on 16 vCPUs (AMD EPYC).", "RPBE bands of a wire, in VASP (42 atoms): 5,138 s on 32 vCPUs (AMD EPYC).", "RPBE single point of a wire, in VASP (42 atoms): 692 s on 32 vCPUs (AMD EPYC).", "RPBE single point of a bulk crystal, in VASP (3 atoms): 334 s on 16 vCPUs (AMD EPYC)."]}